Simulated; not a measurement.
{"material": "amorphous Zr₀.₇P₀.₃O₁.₈₄N₀.₂ on 4H-SiC", "family": "amorphous insulators on GaN and silicon carbide", "design": {"channel": "4H-SiC", "host": "Zr", "guest": "P", "share": 0.3, "nitrogen": 0.1}, "what": "one periodic stack of amorphous Zr₀.₇P₀.₃O₁.₈₄N₀.₂ and 4H-SiC(0001), with two interfaces", "formula": "Zr23C120H24N8O71P10Si120", "method": "Quenched from the melt with the learned potential PET-MAD, and partly relaxed in r²SCAN with the channel's inner planes held. The barriers use this stack's line-up, HSE06 edges for the channel, and dielectric-dependent PBE0 edges for the vibrating glass. The channel is two mirrored halves, whose backs are capped with hydrogen and face each other across a gap.", "check_against_measurements": {"summary": "Barriers for holes were compared with 18 photoemission values from three groups, mostly of simple oxides on GaN. A change of insulator within one group's values was 0.63 eV off, against 1.03 eV for predicting no change, but among the metal oxides alone it was hardly better than predicting no change. Barriers for electrons failed the same check (1.6 eV off, no better than no change), and oxynitrides, the interface's own dipole and the other properties are unchecked.", "properties": {"barrier for holes": {"bar": "missed, with an error in a change of 0.63 eV, where 0.5 was allowed and predicting no change gives 1.03", "least_change_taken_as_resolved": "0.65 eV"}}, "failed": {"barrier for electrons": "an error in a change of 1.63 eV, against a bar of 0.50 and 1.60 for predicting no change"}}, "known_limit": "Against 12 measured cases on GaN and SiC, ten of this method's conduction edges were within about 0.8 eV, as often high as low. MgO's was about 3 eV too low, and that of an oxide of Al and Ti 1.5 eV too high. So a change in the barrier for electrons between insulators was no better than predicting none.", "caveats": ["By our own rule, a cell is partly crystallised if its cations' strongest Bragg peak is over half a perfect crystal's. Glassy ones have 0.15 to 0.4 of it, and some lie between.", "The hybrid's gaps of these glasses can miss those of real films by about 2 eV either way. Silica's is 9.9 eV against a measured 8.9 (Afanas'ev and Stesmans, 2000), and MgO's barriers on GaN are 2.3 eV for holes and 0.1 for electrons, against a measured 1.2 and 2.8 (Supardan and colleagues, 2019)."], "quench_ps": 13.8, "partly_crystallised": false, "strongest_bragg_peak_of_the_cations": 0.219, "barriers_ev": {"electrons": 1.304, "holes": 1.525}, "r2scan_gap_at_one_k_point_ev": 2.672, "largest_force_left_ev_angstrom": 0.063, "structure_from_learned_potential": {"lattice_angstrom": [[9.228, 5.328, 0.0], [-9.228, 5.328, 0.0], [0.0, 0.0, 45.47]], "sites_fractional": [["Si", 0.9985, 0.503, 0.6033], ["Si", 0.1634, 0.8333, 0.6021], ["Si", 0.9972, 0.0, 0.6025], ["Si", 0.1693, 0.3372, 0.6042], ["Si", 0.3272, 0.6691, 0.6022], ["Si", 0.3294, 0.1698, 0.6045], ["Si", 0.4991, 0.5056, 0.6014], ["Si", 0.6581, 0.8327, 0.6048], ["Si", 0.4997, 0.003, 0.6009], ["Si", 0.6632, 0.332, 0.6004], ["Si", 0.8283, 0.6674, 0.6031], ["Si", 0.8277, 0.1682, 0.6024], ["C", 0.1625, 0.6677, 0.5881], ["C", 0.3315, 0.0034, 0.5898], ["C", 0.1647, 0.1687, 0.5893], ["C", 0.331, 0.5036, 0.5886], ["C", 0.4961, 0.8347, 0.5887], ["C", 0.4963, 0.3345, 0.5893], ["C", 0.6653, 0.6715, 0.5889], ["C", 0.8281, 0.9999, 0.5906], ["C", 0.6645, 0.1672, 0.5868], ["C", 0.8306, 0.5009, 0.5893], ["C", 0.9965, 0.8327, 0.5887], ["C", 0.9989, 0.3342, 0.5907], ["Si", 0.1659, 0.6667, 0.5471], ["Si", 0.3329, 0.0009, 0.5476], ["Si", 0.1667, 0.1673, 0.5477], ["Si", 0.3327, 0.5006, 0.5473], ["Si", 0.4995, 0.8333, 0.5473], ["Si", 0.4987, 0.3331, 0.5474], ["Si", 0.6667, 0.6681, 0.5474], ["Si", 0.832, 0.9997, 0.548], ["Si", 0.6665, 0.1665, 0.5462], ["Si", 0.8332, 0.5005, 0.5474], ["Si", 0.9992, 0.8329, 0.5474], ["Si", 0.0001, 0.3334, 0.548], ["C", 0.1667, 0.5, 0.5336], ["C", 0.3333, 0.8333, 0.5336], ["C", 0.1667, 1.0, 0.5336], ["C", 0.3333, 0.3333, 0.5336], ["C", 0.5, 0.6667, 0.5336], ["C", 0.5, 0.1667, 0.5336], ["C", 0.6667, 0.5, 0.5336], ["C", 0.8333, 0.8333, 0.5336], ["C", 0.6667, 1.0, 0.5336], ["C", 0.8333, 0.3333, 0.5336], ["C", 0.0, 0.6667, 0.5336], ["C", 0.0, 0.1667, 0.5336], ["Si", 0.1667, 0.5, 0.4919], ["Si", 0.3333, 0.8333, 0.4919], ["Si", 0.1667, 1.0, 0.4919], ["Si", 0.3333, 0.3333, 0.4919], ["Si", 0.5, 0.6667, 0.4919], ["Si", 0.5, 0.1667, 0.4919], ["Si", 0.6667, 0.5, 0.4919], ["Si", 0.8333, 0.8333, 0.4919], ["Si", 0.6667, 1.0, 0.4919], ["Si", 0.8333, 0.3333, 0.4919], ["Si", 0.0, 0.6667, 0.4919], ["Si", 0.0, 0.1667, 0.4919], ["C", 0.1667, 0.6667, 0.4781], ["C", 0.3333, 0.0, 0.4781], ["C", 0.1667, 0.1667, 0.4781], ["C", 0.3333, 0.5, 0.4781], ["C", 0.5, 0.8333, 0.4781], ["C", 0.5, 0.3333, 0.4781], ["C", 0.6667, 0.6667, 0.4781], ["C", 0.8333, 0.0, 0.4781], ["C", 0.6667, 0.1667, 0.4781], ["C", 0.8333, 0.5, 0.4781], ["C", 0.0, 0.8333, 0.4781], ["C", 0.0, 0.3333, 0.4781], ["Si", 0.1667, 0.6667, 0.4366], ["Si", 0.3333, 0.0, 0.4366], ["Si", 0.1667, 0.1667, 0.4366], ["Si", 0.3333, 0.5, 0.4366], ["Si", 0.5, 0.8333, 0.4366], ["Si", 0.5, 0.3333, 0.4366], ["Si", 0.6667, 0.6667, 0.4366], ["Si", 0.8333, 0.0, 0.4366], ["Si", 0.6667, 0.1667, 0.4366], ["Si", 0.8333, 0.5, 0.4366], ["Si", 0.0, 0.8333, 0.4366], ["Si", 0.0, 0.3333, 0.4366], ["C", 1.0, 0.5, 0.4228], ["C", 0.1667, 0.8333, 0.4228], ["C", 0.0, 0.0, 0.4228], ["C", 0.1667, 0.3333, 0.4228], ["C", 0.3333, 0.6667, 0.4228], ["C", 0.3333, 0.1667, 0.4228], ["C", 0.5, 0.5, 0.4228], ["C", 0.6667, 0.8333, 0.4228], ["C", 0.5, 1.0, 0.4228], ["C", 0.6667, 0.3333, 0.4228], ["C", 0.8333, 0.6667, 0.4228], ["C", 0.8333, 0.1667, 0.4228], ["Si", 1.0, 0.5, 0.3812], ["Si", 0.1667, 0.8333, 0.3812], ["Si", 0.0, 0.0, 0.3812], ["Si", 0.1667, 0.3333, 0.3812], ["Si", 0.3333, 0.6667, 0.3812], ["Si", 0.3333, 0.1667, 0.3812], ["Si", 0.5, 0.5, 0.3812], ["Si", 0.6667, 0.8333, 0.3812], ["Si", 0.5, 1.0, 0.3812], ["Si", 0.6667, 0.3333, 0.3812], ["Si", 0.8333, 0.6667, 0.3812], ["Si", 0.8333, 0.1667, 0.3812], ["C", 0.1667, 0.6667, 0.3673], ["C", 0.3333, 0.0, 0.3673], ["C", 0.1667, 0.1667, 0.3673], ["C", 0.3333, 0.5, 0.3673], ["C", 0.5, 0.8333, 0.3673], ["C", 0.5, 0.3333, 0.3673], ["C", 0.6667, 0.6667, 0.3673], ["C", 0.8333, 0.0, 0.3673], ["C", 0.6667, 0.1667, 0.3673], ["C", 0.8333, 0.5, 0.3673], ["C", 0.0, 0.8333, 0.3673], ["C", 0.0, 0.3333, 0.3673], ["H", 0.1667, 0.6667, 0.3438], ["H", 0.3333, 0.0, 0.3438], ["H", 0.1667, 0.1667, 0.3438], ["H", 0.3333, 0.5, 0.3438], ["H", 0.5, 0.8333, 0.3438], ["H", 0.5, 0.3333, 0.3438], ["H", 0.6667, 0.6667, 0.3438], ["H", 0.8333, 0.0, 0.3438], ["H", 0.6667, 0.1667, 0.3438], ["H", 0.8333, 0.5, 0.3438], ["H", 0.0, 0.8333, 0.3438], ["H", 0.0, 0.3333, 0.3438], ["Si", 0.0011, 0.506, 0.0008], ["Si", 0.1665, 0.8336, 0.0011], ["Si", 0.0021, 0.0025, 0.0011], ["Si", 0.1686, 0.3362, 0.0007], ["Si", 0.3347, 0.6689, 0.9963], ["Si", 0.3343, 0.1699, 0.999], ["Si", 0.5046, 0.5076, 0.998], ["Si", 0.6674, 0.842, 0.9995], ["Si", 0.503, 0.0044, 0.001], ["Si", 0.665, 0.3332, 0.9986], ["Si", 0.8378, 0.6702, 0.002], ["Si", 0.8359, 0.171, 0.999], ["C", 0.1697, 0.6689, 0.0135], ["C", 0.3332, 0.0018, 0.0132], ["C", 0.1682, 0.1691, 0.014], ["C", 0.336, 0.5043, 0.0127], ["C", 0.4988, 0.8344, 0.0132], ["C", 0.501, 0.3378, 0.0128], ["C", 0.6713, 0.6738, 0.0127], ["C", 0.8351, 0.0044, 0.0137], ["C", 0.6699, 0.1705, 0.0137], ["C", 0.8321, 0.5007, 0.0137], ["C", 0.0022, 0.836, 0.0147], ["C", 0.0012, 0.3382, 0.0131], ["Si", 0.168, 0.6669, 0.0553], ["Si", 0.3332, 0.0003, 0.0553], ["Si", 0.1674, 0.1674, 0.0555], ["Si", 0.3341, 0.5011, 0.0547], ["Si", 0.4994, 0.8329, 0.055], ["Si", 0.5, 0.3343, 0.0547], ["Si", 0.6672, 0.6678, 0.0551], ["Si", 0.8332, 0.0007, 0.0553], ["Si", 0.6675, 0.1674, 0.0552], ["Si", 0.8326, 0.4995, 0.0555], ["Si", 0.0004, 0.8338, 0.0561], ["Si", 1.0, 0.3342, 0.0552], ["C", 0.1667, 0.5, 0.0691], ["C", 0.3333, 0.8333, 0.0691], ["C", 0.1667, 1.0, 0.0691], ["C", 0.3333, 0.3333, 0.0691], ["C", 0.5, 0.6667, 0.0691], ["C", 0.5, 0.1667, 0.0691], ["C", 0.6667, 0.5, 0.0691], ["C", 0.8333, 0.8333, 0.0691], ["C", 0.6667, 1.0, 0.0691], ["C", 0.8333, 0.3333, 0.0691], ["C", 0.0, 0.6667, 0.0691], ["C", 0.0, 0.1667, 0.0691], ["Si", 0.1667, 0.5, 0.1107], ["Si", 0.3333, 0.8333, 0.1107], ["Si", 0.1667, 1.0, 0.1107], ["Si", 0.3333, 0.3333, 0.1107], ["Si", 0.5, 0.6667, 0.1107], ["Si", 0.5, 0.1667, 0.1107], ["Si", 0.6667, 0.5, 0.1107], ["Si", 0.8333, 0.8333, 0.1107], ["Si", 0.6667, 1.0, 0.1107], ["Si", 0.8333, 0.3333, 0.1107], ["Si", 0.0, 0.6667, 0.1107], ["Si", 0.0, 0.1667, 0.1107], ["C", 0.1667, 0.6667, 0.1246], ["C", 0.3333, 0.0, 0.1246], ["C", 0.1667, 0.1667, 0.1246], ["C", 0.3333, 0.5, 0.1246], ["C", 0.5, 0.8333, 0.1246], ["C", 0.5, 0.3333, 0.1246], ["C", 0.6667, 0.6667, 0.1246], ["C", 0.8333, 0.0, 0.1246], ["C", 0.6667, 0.1667, 0.1246], ["C", 0.8333, 0.5, 0.1246], ["C", 0.0, 0.8333, 0.1246], ["C", 0.0, 0.3333, 0.1246], ["Si", 0.1667, 0.6667, 0.1661], ["Si", 0.3333, 0.0, 0.1661], ["Si", 0.1667, 0.1667, 0.1661], ["Si", 0.3333, 0.5, 0.1661], ["Si", 0.5, 0.8333, 0.1661], ["Si", 0.5, 0.3333, 0.1661], ["Si", 0.6667, 0.6667, 0.1661], ["Si", 0.8333, 0.0, 0.1661], ["Si", 0.6667, 0.1667, 0.1661], ["Si", 0.8333, 0.5, 0.1661], ["Si", 0.0, 0.8333, 0.1661], ["Si", 0.0, 0.3333, 0.1661], ["C", 1.0, 0.5, 0.1798], ["C", 0.1667, 0.8333, 0.1798], ["C", 0.0, 0.0, 0.1798], ["C", 0.1667, 0.3333, 0.1798], ["C", 0.3333, 0.6667, 0.1798], ["C", 0.3333, 0.1667, 0.1798], ["C", 0.5, 0.5, 0.1798], ["C", 0.6667, 0.8333, 0.1798], ["C", 0.5, 1.0, 0.1798], ["C", 0.6667, 0.3333, 0.1798], ["C", 0.8333, 0.6667, 0.1798], ["C", 0.8333, 0.1667, 0.1798], ["Si", 1.0, 0.5, 0.2215], ["Si", 0.1667, 0.8333, 0.2215], ["Si", 0.0, 0.0, 0.2215], ["Si", 0.1667, 0.3333, 0.2215], ["Si", 0.3333, 0.6667, 0.2215], ["Si", 0.3333, 0.1667, 0.2215], ["Si", 0.5, 0.5, 0.2215], ["Si", 0.6667, 0.8333, 0.2215], ["Si", 0.5, 1.0, 0.2215], ["Si", 0.6667, 0.3333, 0.2215], ["Si", 0.8333, 0.6667, 0.2215], ["Si", 0.8333, 0.1667, 0.2215], ["C", 0.1667, 0.6667, 0.2354], ["C", 0.3333, 0.0, 0.2354], ["C", 0.1667, 0.1667, 0.2354], ["C", 0.3333, 0.5, 0.2354], ["C", 0.5, 0.8333, 0.2354], ["C", 0.5, 0.3333, 0.2354], ["C", 0.6667, 0.6667, 0.2354], ["C", 0.8333, 0.0, 0.2354], ["C", 0.6667, 0.1667, 0.2354], ["C", 0.8333, 0.5, 0.2354], ["C", 0.0, 0.8333, 0.2354], ["C", 0.0, 0.3333, 0.2354], ["H", 0.1667, 0.6667, 0.2589], ["H", 0.3333, 0.0, 0.2589], ["H", 0.1667, 0.1667, 0.2589], ["H", 0.3333, 0.5, 0.2589], ["H", 0.5, 0.8333, 0.2589], ["H", 0.5, 0.3333, 0.2589], ["H", 0.6667, 0.6667, 0.2589], ["H", 0.8333, 0.0, 0.2589], ["H", 0.6667, 0.1667, 0.2589], ["H", 0.8333, 0.5, 0.2589], ["H", 0.0, 0.8333, 0.2589], ["H", 0.0, 0.3333, 0.2589], ["O", 0.1627, 0.3283, 0.9646], ["O", 0.2669, 0.2481, 0.8545], ["O", 0.6554, 0.3017, 0.6364], ["O", 0.5549, 0.8429, 0.712], ["Zr", 0.9778, 0.1279, 0.9379], ["O", 0.5011, 0.51, 0.6371], ["O", 0.3217, 0.0101, 0.7697], ["O", 0.3864, 0.4958, 0.7685], ["Zr", 0.4942, 0.1924, 0.9345], ["Zr", 0.0894, 0.6564, 0.6721], ["Zr", 0.4523, 0.6515, 0.8645], ["O", 0.9435, 0.111, 0.8642], ["O", 0.5342, 0.4993, 0.867], ["P", 0.0094, 0.6335, 0.8111], ["Zr", 0.8122, 0.3817, 0.8643], ["O", 0.7485, 0.7871, 0.7063], ["N", 0.3108, 0.6944, 0.757], ["O", 0.9396, 0.5431, 0.783], ["Zr", 0.3234, 0.4756, 0.9358], ["O", 0.0971, 0.3623, 0.7499], ["O", 0.8291, 0.3409, 0.7358], ["O", 0.6651, 0.8547, 0.9629], ["O", 0.8561, 0.9473, 0.9083], ["O", 0.9132, 0.9597, 0.7879], ["Zr", 0.3008, 0.8489, 0.7347], ["O", 0.4374, 0.356, 0.9147], ["O", 0.6991, 0.5649, 0.9081], ["O", 0.803, 0.0213, 0.7306], ["O", 0.0013, 0.6731, 0.9177], ["O", 0.5094, 0.0126, 0.965], ["O", 0.8625, 0.6764, 0.964], ["O", 0.3871, 0.103, 0.8434], ["Zr", 0.7245, 0.8227, 0.8056], ["O", 0.7953, 0.1699, 0.6388], ["O", 0.1575, 0.6462, 0.8143], ["O", 0.1139, 0.5812, 0.7125], ["O", 0.5245, 0.0235, 0.638], ["N", 0.5192, 0.5359, 0.9606], ["O", 0.4322, 0.8267, 0.8643], ["Zr", 0.2704, 0.523, 0.7309], ["O", 0.3062, 0.8207, 0.6885], ["O", 0.0101, 0.7891, 0.685], ["P", 0.4825, 0.1244, 0.7631], ["P", 0.6967, 0.1364, 0.8095], ["N", 0.5155, 0.2756, 0.7509], ["O", 0.3194, 0.1713, 0.6413], ["O", 0.9061, 0.5547, 0.8367], ["Zr", 0.9387, 0.5787, 0.7395], ["O", 0.1645, 0.837, 0.6382], ["O", 0.701, 0.6284, 0.7995], ["O", 0.2789, 0.0819, 0.7054], ["Zr", 0.094, 0.957, 0.7799], ["O", 0.5002, 0.703, 0.8183], ["N", 0.642, 0.1724, 0.6856], ["Zr", 0.6499, 0.3289, 0.7127], ["O", 0.5414, 0.7192, 0.9111], ["O", 0.1371, 0.2645, 0.9124], ["O", 0.3755, 0.5746, 0.6878], ["Zr", 0.1368, 0.3296, 0.8702], ["O", 0.0054, 0.0022, 0.965], ["P", 0.3325, 0.2001, 0.8304], ["Zr", 0.5554, 0.4652, 0.7765], ["O", 0.8602, 0.5206, 0.6924], ["O", 0.5185, 0.038, 0.7411], ["O", 0.6964, 0.0301, 0.8889], ["O", 0.5749, 0.4406, 0.6868], ["O", 0.3186, 0.6824, 0.638], ["O", 0.8403, 0.2291, 0.7927], ["Zr", 0.4788, 0.8579, 0.9343], ["O", 0.2909, 0.518, 0.8938], ["N", 0.699, 0.1947, 0.841], ["O", 0.8149, 0.6611, 0.6388], ["O", 0.6281, 0.8237, 0.6405], ["O", 0.6563, 0.3195, 0.9628], ["O", 0.2072, 0.111, 0.8088], ["Zr", 0.5076, 0.0387, 0.8695], ["O", 0.0034, 0.9936, 0.6379], ["N", 0.6176, 0.3097, 0.8895], ["O", 0.2936, 0.3268, 0.7137], ["P", 0.8075, 0.9866, 0.8781], ["O", 0.7347, 0.8563, 0.8561], ["Zr", 0.6829, 0.6967, 0.9374], ["O", 0.4523, 0.3275, 0.8121], ["P", 0.0045, 0.6725, 0.9497], ["O", 0.0894, 0.7982, 0.7467], ["N", 0.3344, 0.6695, 0.9577], ["O", 0.5744, 0.1537, 0.7921], ["P", 0.5696, 0.4307, 0.8931], ["O", 0.136, 0.8082, 0.9644], ["Zr", 0.3146, 0.5999, 0.7992], ["Zr", 0.897, 0.2144, 0.7516], ["O", 0.1268, 0.1091, 0.746], ["O", 0.9781, 0.3769, 0.8775], ["P", 0.1953, 0.1588, 0.7161], ["O", 0.007, 0.5173, 0.6388], ["O", 0.652, 0.7868, 0.7581], ["O", 0.7344, 0.5418, 0.7395], ["O", 0.6535, 0.979, 0.806], ["P", 0.6902, 0.8585, 0.7281], ["Zr", 0.1402, 0.987, 0.6659], ["Zr", 0.7663, 0.6366, 0.6814], ["O", 0.996, 0.5343, 0.9641], ["P", 0.6579, 0.1706, 0.6525], ["O", 0.0836, 0.1197, 0.691], ["Zr", 0.3623, 0.3901, 0.6673], ["Zr", 0.4665, 0.7857, 0.6702], ["N", 0.438, 0.0058, 0.9115], ["O", 0.3384, 0.1641, 0.9633], ["O", 0.2645, 0.4914, 0.8387], ["O", 0.198, 0.3506, 0.6397], ["O", 0.0289, 0.7851, 0.8081], ["O", 0.8526, 0.1736, 0.9629]]}, "structure_after_r2scan": {"lattice_angstrom": [[9.228, 5.328, 0.0], [-9.228, 5.328, 0.0], [0.0, 0.0, 45.47]], "sites_fractional": [["Si", 0.9986, 0.5005, 0.6034], ["Si", 0.1654, 0.8314, 0.6018], ["Si", 0.9979, 0.9976, 0.6028], ["Si", 0.1697, 0.3342, 0.6044], ["Si", 0.327, 0.6659, 0.6027], ["Si", 0.3297, 0.1668, 0.6043], ["Si", 0.5003, 0.5028, 0.6018], ["Si", 0.6593, 0.8298, 0.6046], ["Si", 0.5003, 0.0009, 0.6009], ["Si", 0.664, 0.3293, 0.6008], ["Si", 0.8295, 0.6649, 0.6026], ["Si", 0.8289, 0.166, 0.6024], ["C", 0.1631, 0.6652, 0.5882], ["C", 0.3326, 0.0016, 0.5896], ["C", 0.1648, 0.1661, 0.5894], ["C", 0.3321, 0.5014, 0.589], ["C", 0.4961, 0.8322, 0.5891], ["C", 0.4974, 0.3323, 0.5895], ["C", 0.6657, 0.6687, 0.5888], ["C", 0.8292, 0.998, 0.5907], ["C", 0.6654, 0.1655, 0.5869], ["C", 0.8308, 0.498, 0.5892], ["C", 0.9979, 0.8311, 0.5888], ["C", 0.9997, 0.3324, 0.5908], ["Si", 0.1659, 0.6662, 0.5471], ["Si", 0.3331, 0.0006, 0.5475], ["Si", 0.1666, 0.1668, 0.5478], ["Si", 0.3329, 0.5003, 0.5476], ["Si", 0.4993, 0.8327, 0.5474], ["Si", 0.499, 0.3327, 0.5475], ["Si", 0.6666, 0.6675, 0.5475], ["Si", 0.8323, 0.9993, 0.5481], ["Si", 0.6666, 0.1663, 0.5464], ["Si", 0.8331, 0.4998, 0.5475], ["Si", 0.9995, 0.8326, 0.5474], ["Si", 0.0003, 0.333, 0.5481], ["C", 0.1667, 0.5, 0.5336], ["C", 0.3333, 0.8333, 0.5336], ["C", 0.1667, 1.0, 0.5336], ["C", 0.3333, 0.3333, 0.5336], ["C", 0.5, 0.6667, 0.5336], ["C", 0.5, 0.1667, 0.5336], ["C", 0.6667, 0.5, 0.5336], ["C", 0.8333, 0.8333, 0.5336], ["C", 0.6667, 1.0, 0.5336], ["C", 0.8333, 0.3333, 0.5336], ["C", 0.0, 0.6667, 0.5336], ["C", 0.0, 0.1667, 0.5336], ["Si", 0.1667, 0.5, 0.4919], ["Si", 0.3333, 0.8333, 0.4919], ["Si", 0.1667, 1.0, 0.4919], ["Si", 0.3333, 0.3333, 0.4919], ["Si", 0.5, 0.6667, 0.4919], ["Si", 0.5, 0.1667, 0.4919], ["Si", 0.6667, 0.5, 0.4919], ["Si", 0.8333, 0.8333, 0.4919], ["Si", 0.6667, 1.0, 0.4919], ["Si", 0.8333, 0.3333, 0.4919], ["Si", 0.0, 0.6667, 0.4919], ["Si", 0.0, 0.1667, 0.4919], ["C", 0.1667, 0.6667, 0.4781], ["C", 0.3333, 0.0, 0.4781], ["C", 0.1667, 0.1667, 0.4781], ["C", 0.3333, 0.5, 0.4781], ["C", 0.5, 0.8333, 0.4781], ["C", 0.5, 0.3333, 0.4781], ["C", 0.6667, 0.6667, 0.4781], ["C", 0.8333, 0.0, 0.4781], ["C", 0.6667, 0.1667, 0.4781], ["C", 0.8333, 0.5, 0.4781], ["C", 0.0, 0.8333, 0.4781], ["C", 0.0, 0.3333, 0.4781], ["Si", 0.1667, 0.6667, 0.4366], ["Si", 0.3333, 0.0, 0.4366], ["Si", 0.1667, 0.1667, 0.4366], ["Si", 0.3333, 0.5, 0.4366], ["Si", 0.5, 0.8333, 0.4366], ["Si", 0.5, 0.3333, 0.4366], ["Si", 0.6667, 0.6667, 0.4366], ["Si", 0.8333, 0.0, 0.4366], ["Si", 0.6667, 0.1667, 0.4366], ["Si", 0.8333, 0.5, 0.4366], ["Si", 0.0, 0.8333, 0.4366], ["Si", 0.0, 0.3333, 0.4366], ["C", 1.0, 0.5, 0.4228], ["C", 0.1667, 0.8333, 0.4228], ["C", 0.0, 0.0, 0.4228], ["C", 0.1667, 0.3333, 0.4228], ["C", 0.3333, 0.6667, 0.4228], ["C", 0.3333, 0.1667, 0.4228], ["C", 0.5, 0.5, 0.4228], ["C", 0.6667, 0.8333, 0.4228], ["C", 0.5, 1.0, 0.4228], ["C", 0.6667, 0.3333, 0.4228], ["C", 0.8333, 0.6667, 0.4228], ["C", 0.8333, 0.1667, 0.4228], ["Si", 1.0, 0.5, 0.3812], ["Si", 0.1667, 0.8333, 0.3812], ["Si", 0.0, 0.0, 0.3812], ["Si", 0.1667, 0.3333, 0.3812], ["Si", 0.3333, 0.6667, 0.3812], ["Si", 0.3333, 0.1667, 0.3812], ["Si", 0.5, 0.5, 0.3812], ["Si", 0.6667, 0.8333, 0.3812], ["Si", 0.5, 1.0, 0.3812], ["Si", 0.6667, 0.3333, 0.3812], ["Si", 0.8333, 0.6667, 0.3812], ["Si", 0.8333, 0.1667, 0.3812], ["C", 0.1667, 0.6667, 0.3673], ["C", 0.3333, 0.0, 0.3673], ["C", 0.1667, 0.1667, 0.3673], ["C", 0.3333, 0.5, 0.3673], ["C", 0.5, 0.8333, 0.3673], ["C", 0.5, 0.3333, 0.3673], ["C", 0.6667, 0.6667, 0.3673], ["C", 0.8333, 0.0, 0.3673], ["C", 0.6667, 0.1667, 0.3673], ["C", 0.8333, 0.5, 0.3673], ["C", 0.0, 0.8333, 0.3673], ["C", 0.0, 0.3333, 0.3673], ["H", 0.1667, 0.6667, 0.3438], ["H", 0.3333, 0.0, 0.3438], ["H", 0.1667, 0.1667, 0.3438], ["H", 0.3333, 0.5, 0.3438], ["H", 0.5, 0.8333, 0.3438], ["H", 0.5, 0.3333, 0.3438], ["H", 0.6667, 0.6667, 0.3438], ["H", 0.8333, 0.0, 0.3438], ["H", 0.6667, 0.1667, 0.3438], ["H", 0.8333, 0.5, 0.3438], ["H", 0.0, 0.8333, 0.3438], ["H", 0.0, 0.3333, 0.3438], ["Si", 0.001, 0.5033, 0.001], ["Si", 0.1667, 0.8313, 0.0014], ["Si", 0.0022, 1.0, 0.0014], ["Si", 0.1686, 0.3337, 0.0006], ["Si", 0.3342, 0.665, 0.9965], ["Si", 0.3351, 0.1668, 0.999], ["Si", 0.5046, 0.5032, 0.9984], ["Si", 0.6677, 0.8385, 0.9996], ["Si", 0.503, 0.0006, 0.0008], ["Si", 0.665, 0.3295, 0.9988], ["Si", 0.8384, 0.6676, 0.0022], ["Si", 0.8365, 0.1677, 0.999], ["C", 0.1696, 0.6666, 0.0137], ["C", 0.3337, 0.9992, 0.0133], ["C", 0.1687, 0.1669, 0.0139], ["C", 0.3359, 0.5011, 0.0129], ["C", 0.4993, 0.8318, 0.0133], ["C", 0.5014, 0.3344, 0.0131], ["C", 0.6717, 0.6711, 0.0128], ["C", 0.8351, 0.0015, 0.0138], ["C", 0.67, 0.167, 0.0137], ["C", 0.832, 0.4979, 0.0139], ["C", 0.0025, 0.834, 0.0149], ["C", 0.0013, 0.336, 0.013], ["Si", 0.1681, 0.6665, 0.0552], ["Si", 0.3331, 0.9997, 0.0552], ["Si", 0.1676, 0.167, 0.0553], ["Si", 0.3339, 0.5004, 0.0547], ["Si", 0.4994, 0.8324, 0.0549], ["Si", 0.4999, 0.3335, 0.0547], ["Si", 0.6675, 0.6675, 0.0551], ["Si", 0.833, 0.0002, 0.0553], ["Si", 0.6676, 0.1667, 0.0551], ["Si", 0.8323, 0.4989, 0.0555], ["Si", 0.0004, 0.8336, 0.0561], ["Si", 0.9999, 0.3339, 0.0551], ["C", 0.1667, 0.5, 0.0691], ["C", 0.3333, 0.8333, 0.0691], ["C", 0.1667, 1.0, 0.0691], ["C", 0.3333, 0.3333, 0.0691], ["C", 0.5, 0.6667, 0.0691], ["C", 0.5, 0.1667, 0.0691], ["C", 0.6667, 0.5, 0.0691], ["C", 0.8333, 0.8333, 0.0691], ["C", 0.6667, 1.0, 0.0691], ["C", 0.8333, 0.3333, 0.0691], ["C", 0.0, 0.6667, 0.0691], ["C", 0.0, 0.1667, 0.0691], ["Si", 0.1667, 0.5, 0.1107], ["Si", 0.3333, 0.8333, 0.1107], ["Si", 0.1667, 1.0, 0.1107], ["Si", 0.3333, 0.3333, 0.1107], ["Si", 0.5, 0.6667, 0.1107], ["Si", 0.5, 0.1667, 0.1107], ["Si", 0.6667, 0.5, 0.1107], ["Si", 0.8333, 0.8333, 0.1107], ["Si", 0.6667, 1.0, 0.1107], ["Si", 0.8333, 0.3333, 0.1107], ["Si", 0.0, 0.6667, 0.1107], ["Si", 0.0, 0.1667, 0.1107], ["C", 0.1667, 0.6667, 0.1246], ["C", 0.3333, 0.0, 0.1246], ["C", 0.1667, 0.1667, 0.1246], ["C", 0.3333, 0.5, 0.1246], ["C", 0.5, 0.8333, 0.1246], ["C", 0.5, 0.3333, 0.1246], ["C", 0.6667, 0.6667, 0.1246], ["C", 0.8333, 0.0, 0.1246], ["C", 0.6667, 0.1667, 0.1246], ["C", 0.8333, 0.5, 0.1246], ["C", 0.0, 0.8333, 0.1246], ["C", 0.0, 0.3333, 0.1246], ["Si", 0.1667, 0.6667, 0.1661], ["Si", 0.3333, 0.0, 0.1661], ["Si", 0.1667, 0.1667, 0.1661], ["Si", 0.3333, 0.5, 0.1661], ["Si", 0.5, 0.8333, 0.1661], ["Si", 0.5, 0.3333, 0.1661], ["Si", 0.6667, 0.6667, 0.1661], ["Si", 0.8333, 0.0, 0.1661], ["Si", 0.6667, 0.1667, 0.1661], ["Si", 0.8333, 0.5, 0.1661], ["Si", 0.0, 0.8333, 0.1661], ["Si", 0.0, 0.3333, 0.1661], ["C", 1.0, 0.5, 0.1798], ["C", 0.1667, 0.8333, 0.1798], ["C", 0.0, 0.0, 0.1798], ["C", 0.1667, 0.3333, 0.1798], ["C", 0.3333, 0.6667, 0.1798], ["C", 0.3333, 0.1667, 0.1798], ["C", 0.5, 0.5, 0.1798], ["C", 0.6667, 0.8333, 0.1798], ["C", 0.5, 1.0, 0.1798], ["C", 0.6667, 0.3333, 0.1798], ["C", 0.8333, 0.6667, 0.1798], ["C", 0.8333, 0.1667, 0.1798], ["Si", 1.0, 0.5, 0.2215], ["Si", 0.1667, 0.8333, 0.2215], ["Si", 0.0, 0.0, 0.2215], ["Si", 0.1667, 0.3333, 0.2215], ["Si", 0.3333, 0.6667, 0.2215], ["Si", 0.3333, 0.1667, 0.2215], ["Si", 0.5, 0.5, 0.2215], ["Si", 0.6667, 0.8333, 0.2215], ["Si", 0.5, 1.0, 0.2215], ["Si", 0.6667, 0.3333, 0.2215], ["Si", 0.8333, 0.6667, 0.2215], ["Si", 0.8333, 0.1667, 0.2215], ["C", 0.1667, 0.6667, 0.2354], ["C", 0.3333, 0.0, 0.2354], ["C", 0.1667, 0.1667, 0.2354], ["C", 0.3333, 0.5, 0.2354], ["C", 0.5, 0.8333, 0.2354], ["C", 0.5, 0.3333, 0.2354], ["C", 0.6667, 0.6667, 0.2354], ["C", 0.8333, 0.0, 0.2354], ["C", 0.6667, 0.1667, 0.2354], ["C", 0.8333, 0.5, 0.2354], ["C", 0.0, 0.8333, 0.2354], ["C", 0.0, 0.3333, 0.2354], ["H", 0.1667, 0.6667, 0.2589], ["H", 0.3333, 0.0, 0.2589], ["H", 0.1667, 0.1667, 0.2589], ["H", 0.3333, 0.5, 0.2589], ["H", 0.5, 0.8333, 0.2589], ["H", 0.5, 0.3333, 0.2589], ["H", 0.6667, 0.6667, 0.2589], ["H", 0.8333, 0.0, 0.2589], ["H", 0.6667, 0.1667, 0.2589], ["H", 0.8333, 0.5, 0.2589], ["H", 0.0, 0.8333, 0.2589], ["H", 0.0, 0.3333, 0.2589], ["O", 0.1647, 0.3266, 0.9645], ["O", 0.2723, 0.2196, 0.8567], ["O", 0.6571, 0.2978, 0.6371], ["O", 0.5733, 0.8154, 0.7104], ["Zr", 0.973, 0.1149, 0.9373], ["O", 0.5034, 0.5044, 0.6377], ["O", 0.3218, 0.9782, 0.771], ["O", 0.3903, 0.4692, 0.7682], ["Zr", 0.4969, 0.1805, 0.9351], ["Zr", 0.1081, 0.6519, 0.6713], ["Zr", 0.4522, 0.6266, 0.8652], ["O", 0.9459, 0.0791, 0.866], ["O", 0.5407, 0.4829, 0.8673], ["P", 0.0191, 0.6099, 0.812], ["Zr", 0.8165, 0.3573, 0.8653], ["O", 0.7724, 0.7649, 0.7104], ["N", 0.3137, 0.6691, 0.7579], ["O", 0.9504, 0.5182, 0.784], ["Zr", 0.3285, 0.4633, 0.9361], ["O", 0.0989, 0.3418, 0.749], ["O", 0.8275, 0.3184, 0.7358], ["O", 0.6654, 0.8468, 0.9629], ["O", 0.8494, 0.9174, 0.9101], ["O", 0.9135, 0.9286, 0.7892], ["Zr", 0.292, 0.8162, 0.7357], ["O", 0.4444, 0.3449, 0.9151], ["O", 0.7033, 0.5551, 0.9091], ["O", 0.8112, 0.9988, 0.7317], ["O", 0.0036, 0.6703, 0.9181], ["O", 0.5082, 0.0039, 0.9649], ["O", 0.8645, 0.6735, 0.9642], ["O", 0.3891, 0.0743, 0.844], ["Zr", 0.7226, 0.7934, 0.8062], ["O", 0.7975, 0.1662, 0.6388], ["O", 0.1684, 0.6259, 0.8155], ["O", 0.1217, 0.5765, 0.7134], ["O", 0.5259, 0.0205, 0.6379], ["N", 0.5207, 0.5272, 0.9612], ["O", 0.4314, 0.8009, 0.8663], ["Zr", 0.276, 0.5012, 0.731], ["O", 0.3189, 0.8092, 0.6891], ["O", 0.0203, 0.7746, 0.6839], ["P", 0.482, 0.0905, 0.763], ["P", 0.6997, 0.1106, 0.81], ["N", 0.5121, 0.2413, 0.751], ["O", 0.3208, 0.1668, 0.6413], ["O", 0.9177, 0.5285, 0.8378], ["Zr", 0.9365, 0.5539, 0.7407], ["O", 0.1734, 0.8348, 0.638], ["O", 0.6955, 0.5979, 0.8015], ["O", 0.2808, 0.0623, 0.7046], ["Zr", 0.0952, 0.931, 0.7809], ["O", 0.4977, 0.6765, 0.8194], ["N", 0.6443, 0.1614, 0.6856], ["Zr", 0.6468, 0.3126, 0.7129], ["O", 0.5344, 0.6946, 0.9122], ["O", 0.1431, 0.2408, 0.9134], ["O", 0.3707, 0.5558, 0.6877], ["Zr", 0.1387, 0.3004, 0.8711], ["O", 0.0034, 0.9968, 0.9654], ["P", 0.3332, 0.1713, 0.8317], ["Zr", 0.5563, 0.4334, 0.7774], ["O", 0.8562, 0.507, 0.6949], ["O", 0.5137, 0.9994, 0.7414], ["O", 0.6981, 0.0051, 0.8894], ["O", 0.5778, 0.4317, 0.6876], ["O", 0.3142, 0.673, 0.6387], ["O", 0.8426, 0.1985, 0.7925], ["Zr", 0.482, 0.8445, 0.9346], ["O", 0.2891, 0.4939, 0.8936], ["N", 0.7033, 0.1742, 0.8411], ["O", 0.8187, 0.6573, 0.6383], ["O", 0.6311, 0.8166, 0.6405], ["O", 0.6572, 0.3132, 0.9632], ["O", 0.2052, 0.082, 0.8108], ["Zr", 0.5098, 0.0118, 0.8696], ["O", 0.0052, 0.9896, 0.6384], ["N", 0.6295, 0.3003, 0.8912], ["O", 0.299, 0.3068, 0.7134], ["P", 0.8064, 0.9567, 0.8792], ["O", 0.7325, 0.8257, 0.8578], ["Zr", 0.6869, 0.687, 0.9377], ["O", 0.4514, 0.2978, 0.8133], ["P", 0.0066, 0.6693, 0.9499], ["O", 0.0832, 0.7727, 0.7482], ["N", 0.3375, 0.6628, 0.9583], ["O", 0.5775, 0.1234, 0.7917], ["P", 0.5782, 0.4189, 0.8938], ["O", 0.1371, 0.8049, 0.9647], ["Zr", 0.3149, 0.5669, 0.7997], ["Zr", 0.8982, 0.195, 0.7508], ["O", 0.1422, 0.0922, 0.7475], ["O", 0.9749, 0.3402, 0.8799], ["P", 0.2, 0.1391, 0.7168], ["O", 0.0049, 0.5123, 0.6391], ["O", 0.6555, 0.7663, 0.7592], ["O", 0.7291, 0.5081, 0.7445], ["O", 0.6558, 0.9524, 0.8089], ["P", 0.7026, 0.8353, 0.7291], ["Zr", 0.141, 0.9762, 0.6655], ["Zr", 0.7718, 0.6228, 0.6802], ["O", 0.9968, 0.531, 0.9644], ["P", 0.6594, 0.1646, 0.6524], ["O", 0.0809, 0.099, 0.6933], ["Zr", 0.3629, 0.3752, 0.6666], ["Zr", 0.4709, 0.769, 0.6706], ["N", 0.4442, 0.9937, 0.9115], ["O", 0.341, 0.1602, 0.9634], ["O", 0.2622, 0.4576, 0.8388], ["O", 0.198, 0.3427, 0.64], ["O", 0.0343, 0.7595, 0.8094], ["O", 0.8536, 0.1663, 0.963]]}, "definitions": "The barrier for holes is the channel's valence edge less the insulator's, and that for electrons is the insulator's conduction edge less the channel's. By our own rule, the glass's valence edge passes over one filled level for every 20 anions, which in oxides usually puts it 0.2 to 0.7 eV under the highest, and with nitrogen can put it further. Its conduction edge passes over up to as many empty levels that are spread over fewer than ten atoms.", "run_times": ["r²SCAN and HSE06 on the channel's crystal (8 atoms): 8 s on 16 vCPUs (Intel Xeon).", "melt, quench and vibrations of the glass with PET-MAD, 6 runs (101 atoms): 895 to 1,616 s each on 4 vCPUs (AMD EPYC, Intel Xeon).", "r²SCAN relaxation of the glass in the DFT code, 6 runs (101 atoms): 253 to 1,035 s each on 16 vCPUs (Intel Xeon).", "levels of the glass in the DFT code, once with HSE06 and twice with dielectric-dependent PBE0, 6 runs (101 atoms): 325 to 473 s each on 16 vCPUs (Intel Xeon).", "melt and quench of the insulator on the channel with PET-MAD, 10 runs (280 atoms): 1,413 to 1,715 s each on 16 vCPUs (AMD EPYC).", "r²SCAN relaxation of the stack in the DFT code, 10 runs (376 atoms): 266 to 658 s each on 16 vCPUs (Intel Xeon)."]}